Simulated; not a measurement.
{"material": "amorphous Ta₀.₆Sc₀.₄O₂.₁ on monolayer MoS₂", "family": "amorphous insulators on monolayer channels", "design": {"channel": "MoS2", "host": "Ta", "guest": "Sc", "share": 0.4, "nitrogen": 0}, "what": "one cell of amorphous Ta₀.₆Sc₀.₄O₂.₁", "formula": "Sc13Ta19O67", "method": "Quenched from the melt with the learned potential PET-MAD, which also gave the vibrations, and relaxed with its cell in r²SCAN (our DFT code). The gap with vibrations is from one snapshot, so its difference from the gap at rest is noisy. A gap is at Γ. It passes over one filled level for every 20 anions, and up to as many empty ones that are spread over fewer than ten atoms. The optical permittivity is from r²SCAN in VASP.", "check_against_measurements": {"summary": "This method failed its check, against 20 barriers for holes by photoemission on MoS₂ and WS₂ of one or more layers. A change of insulator was 1.31 eV off (root mean square), where 0.5 was allowed and predicting no change gives 1.28. The values were 1.0 eV off, and the worst, one each of TiO₂ and ZnO, 2.5 eV. Three changes of channel on silica were 0.95 eV off, against 0.57. Six conduction edges by internal photoemission were from 0.4 eV too low to 1.4 eV too high. These figures are from before hydrogen was tethered to the anions in the melt. The channel's gap, which the barrier for electrons subtracts, is unchecked, as are the density, the permittivity and the bonds.", "properties": {}}, "caveats": ["By our own rule, a cell is partly crystallised if its cations' strongest Bragg peak is over half a perfect crystal's. Glassy ones have 0.15 to 0.4 of it, and some lie between.", "The hybrid's gaps of these glasses can miss those of real films by about 2 eV either way. Silica's is 9.9 eV against a measured 8.9 (Afanas'ev and Stesmans, 2000)."], "quench_ps": 14.7, "partly_crystallised": false, "density_g_cm3": 5.913, "optical_permittivity_zz": 3.803, "gap_ev": {"r2scan": 4.179, "hse06": 5.282, "dielectric_dependent_pbe0": 6.178, "dielectric_dependent_pbe0_with_vibrations": 5.883}, "cations": {"Sc": {"anions_around": 5.692, "median_bond_angstrom": 2.082}, "Ta": {"anions_around": 5.632, "median_bond_angstrom": 1.971}}, "largest_force_left_ev_angstrom": 0.028, "structure_from_learned_potential": {"lattice_angstrom": [[11.24, 0.0, 0.0], [0.0, 11.24, 0.0], [0.0, 0.0, 11.24]], "sites_fractional": [["O", 0.8836, 0.8366, 0.4944], ["Sc", 0.6328, 0.1166, 0.5008], ["Ta", 0.9032, 0.9618, 0.353], ["O", 0.3347, 0.3363, 0.6082], ["O", 0.7557, 0.9952, 0.4459], ["O", 0.6029, 0.5027, 0.7191], ["O", 0.2204, 0.8084, 0.162], ["Sc", 0.4597, 0.593, 0.2784], ["O", 0.1472, 0.4886, 0.2387], ["O", 0.5242, 0.1691, 0.6383], ["Ta", 0.9346, 0.2415, 0.7386], ["O", 0.0218, 0.7184, 0.033], ["O", 0.5582, 0.379, 0.5094], ["O", 0.7385, 0.2462, 0.4198], ["O", 0.2429, 0.6037, 0.9807], ["Ta", 0.1762, 0.2615, 0.5912], ["O", 0.8985, 0.4252, 0.7173], ["O", 0.3522, 0.8212, 0.9542], ["Ta", 0.6963, 0.4106, 0.4182], ["O", 0.5585, 0.7411, 0.6481], ["O", 0.0751, 0.9043, 0.4078], ["Ta", 0.5094, 0.8715, 0.3482], ["O", 0.5881, 0.6981, 0.8958], ["O", 0.9748, 0.6422, 0.6017], ["Ta", 0.6512, 0.1241, 0.7916], ["O", 0.0956, 0.857, 0.6668], ["O", 0.5356, 0.9429, 0.5049], ["O", 0.1384, 0.4659, 0.5853], ["Ta", 0.9734, 0.4858, 0.2292], ["O", 0.3696, 0.424, 0.854], ["Sc", 0.4014, 0.3209, 0.4283], ["Ta", 0.9361, 0.4792, 0.893], ["O", 0.998, 0.2802, 0.5756], ["O", 0.9671, 0.1095, 0.3942], ["O", 0.6183, 0.5274, 0.3196], ["O", 0.8062, 0.5824, 0.8614], ["O", 0.0172, 0.3024, 0.2167], ["Ta", 0.1856, 0.7686, 0.0091], ["O", 0.3063, 0.0447, 0.8273], ["O", 0.693, 0.9949, 0.664], ["O", 0.2289, 0.1055, 0.6088], ["Ta", 0.4123, 0.9735, 0.9496], ["Sc", 0.1424, 0.9901, 0.7729], ["O", 0.9985, 0.9084, 0.2002], ["O", 0.7593, 0.6714, 0.1168], ["Ta", 0.3256, 0.4648, 0.0101], ["Sc", 0.7048, 0.0414, 0.0932], ["O", 0.7783, 0.2056, 0.697], ["Ta", 0.4639, 0.1226, 0.2227], ["Ta", 0.0504, 0.7843, 0.5325], ["O", 0.2046, 0.3036, 0.41], ["Ta", 0.8957, 0.7886, 0.1239], ["O", 0.7354, 0.0986, 0.9274], ["O", 0.5477, 0.7472, 0.22], ["Ta", 0.9624, 0.4831, 0.5713], ["O", 0.6513, 0.7691, 0.4281], ["O", 0.8, 0.8401, 0.2665], ["O", 0.9268, 0.646, 0.2599], ["O", 0.5861, 0.1813, 0.1367], ["O", 0.9494, 0.4864, 0.0609], ["Ta", 0.4022, 0.7317, 0.5905], ["Sc", 0.1796, 0.9453, 0.2663], ["O", 0.8257, 0.0739, 0.2214], ["Ta", 0.6725, 0.6414, 0.7689], ["O", 0.438, 0.5143, 0.1169], ["Sc", 0.5017, 0.3548, 0.7054], ["O", 0.4158, 0.7277, 0.4179], ["Ta", 0.1872, 0.2806, 0.2305], ["Sc", 0.6298, 0.7733, 0.0474], ["O", 0.3659, 0.9565, 0.3117], ["Sc", 0.2261, 0.4781, 0.7436], ["Sc", 0.8754, 0.2213, 0.2979], ["Sc", 0.1899, 0.5203, 0.4138], ["O", 0.7933, 0.5007, 0.5129], ["O", 0.1743, 0.1201, 0.2246], ["O", 0.8211, 0.4101, 0.2805], ["O", 0.0039, 0.4715, 0.4073], ["Sc", 0.7356, 0.6756, 0.2957], ["O", 0.0793, 0.5304, 0.8344], ["O", 0.2307, 0.342, 0.0707], ["Ta", 0.7114, 0.8598, 0.5641], ["O", 0.5861, 0.9879, 0.2538], ["O", 0.3687, 0.0627, 0.0857], ["O", 0.3622, 0.4892, 0.3808], ["O", 0.1318, 0.8974, 0.9228], ["Sc", 0.4001, 0.0386, 0.6684], ["O", 0.519, 0.0079, 0.8126], ["O", 0.9287, 0.3088, 0.8967], ["O", 0.3374, 0.8713, 0.6414], ["O", 0.174, 0.6895, 0.4702], ["O", 0.3313, 0.6075, 0.6691], ["O", 0.7727, 0.7526, 0.6809], ["O", 0.1451, 0.3028, 0.7494], ["O", 0.4971, 0.1665, 0.3904], ["O", 0.3669, 0.2677, 0.2463], ["O", 0.5747, 0.2642, 0.8359], ["O", 0.7911, 0.8781, 0.0302], ["O", 0.0035, 0.096, 0.7634], ["O", 0.5617, 0.9373, 0.0268]]}, "structure_after_r2scan": {"lattice_angstrom": [[11.29, 0.065, 0.103], [0.065, 11.284, -0.011], [0.103, -0.011, 11.231]], "sites_fractional": [["O", 0.8752, 0.8325, 0.4883], ["Sc", 0.6263, 0.1176, 0.4929], ["Ta", 0.8978, 0.9628, 0.3511], ["O", 0.3367, 0.3414, 0.6075], ["O", 0.7491, 0.9939, 0.4456], ["O", 0.6012, 0.5077, 0.7163], ["O", 0.2183, 0.8137, 0.1565], ["Sc", 0.4608, 0.5944, 0.2784], ["O", 0.1463, 0.4867, 0.2366], ["O", 0.5313, 0.1723, 0.6399], ["Ta", 0.9504, 0.2357, 0.7448], ["O", 0.0251, 0.7197, 0.0353], ["O", 0.5564, 0.379, 0.5074], ["O", 0.7314, 0.2448, 0.4108], ["O", 0.2463, 0.6009, 0.9792], ["Ta", 0.1828, 0.2614, 0.5917], ["O", 0.9055, 0.418, 0.7201], ["O", 0.3572, 0.8224, 0.9561], ["Ta", 0.696, 0.4108, 0.4168], ["O", 0.5547, 0.7467, 0.6537], ["O", 0.067, 0.9056, 0.4057], ["Ta", 0.5024, 0.8731, 0.3515], ["O", 0.5904, 0.6985, 0.8989], ["O", 0.9673, 0.6371, 0.5952], ["Ta", 0.658, 0.1286, 0.7916], ["O", 0.0884, 0.8491, 0.6578], ["O", 0.5257, 0.946, 0.5121], ["O", 0.1387, 0.4658, 0.5856], ["Ta", 0.9734, 0.4855, 0.2283], ["O", 0.372, 0.4234, 0.8511], ["Sc", 0.4013, 0.3254, 0.4268], ["Ta", 0.9377, 0.4772, 0.8923], ["O", 0.0074, 0.2745, 0.5771], ["O", 0.9575, 0.1103, 0.3926], ["O", 0.6199, 0.5345, 0.3254], ["O", 0.8054, 0.5778, 0.859], ["O", 0.0184, 0.3034, 0.2162], ["Ta", 0.1889, 0.7658, 0.0048], ["O", 0.311, 0.0432, 0.8299], ["O", 0.6927, 0.9954, 0.6647], ["O", 0.243, 0.1082, 0.6076], ["Ta", 0.4145, 0.9746, 0.951], ["Sc", 0.1592, 0.9769, 0.7575], ["O", 0.9946, 0.9084, 0.1988], ["O", 0.757, 0.6733, 0.1223], ["Ta", 0.3311, 0.4633, 0.0099], ["Sc", 0.7024, 0.0389, 0.0939], ["O", 0.7955, 0.1977, 0.7058], ["Ta", 0.4586, 0.122, 0.2235], ["Ta", 0.0407, 0.7796, 0.5248], ["O", 0.2069, 0.3061, 0.4095], ["Ta", 0.8946, 0.7879, 0.1233], ["O", 0.7334, 0.0997, 0.9307], ["O", 0.5385, 0.752, 0.2232], ["Ta", 0.9635, 0.4772, 0.5715], ["O", 0.6445, 0.7745, 0.4285], ["O", 0.7961, 0.8421, 0.2649], ["O", 0.9256, 0.6455, 0.2628], ["O", 0.5824, 0.1793, 0.1392], ["O", 0.9472, 0.4869, 0.0616], ["Ta", 0.3995, 0.7393, 0.5995], ["Sc", 0.1747, 0.9465, 0.2644], ["O", 0.8229, 0.0734, 0.2196], ["Ta", 0.6737, 0.6414, 0.7699], ["O", 0.4405, 0.5149, 0.1166], ["Sc", 0.5045, 0.3583, 0.7042], ["O", 0.4114, 0.7324, 0.4284], ["Ta", 0.1881, 0.2826, 0.23], ["Sc", 0.6275, 0.7725, 0.051], ["O", 0.3598, 0.9566, 0.3131], ["Sc", 0.2276, 0.4789, 0.743], ["Sc", 0.8733, 0.2216, 0.2917], ["Sc", 0.1875, 0.5182, 0.4119], ["O", 0.7923, 0.4872, 0.5198], ["O", 0.1747, 0.1225, 0.2271], ["O", 0.8205, 0.411, 0.2802], ["O", 0.0019, 0.464, 0.4066], ["Sc", 0.7383, 0.6798, 0.3016], ["O", 0.0798, 0.5315, 0.8356], ["O", 0.2347, 0.3424, 0.0698], ["Ta", 0.7055, 0.8612, 0.5655], ["O", 0.5818, 0.99, 0.2607], ["O", 0.3672, 0.0634, 0.0871], ["O", 0.3607, 0.4929, 0.3783], ["O", 0.1379, 0.8841, 0.9064], ["Sc", 0.4113, 0.0397, 0.6709], ["O", 0.5243, 0.0153, 0.8177], ["O", 0.9401, 0.3067, 0.9014], ["O", 0.3276, 0.8762, 0.656], ["O", 0.1629, 0.6873, 0.4563], ["O", 0.3276, 0.612, 0.6687], ["O", 0.7692, 0.7513, 0.6784], ["O", 0.1488, 0.3038, 0.7504], ["O", 0.4865, 0.1659, 0.393], ["O", 0.3676, 0.2711, 0.2443], ["O", 0.5852, 0.2724, 0.8323], ["O", 0.7914, 0.876, 0.0297], ["O", 0.0239, 0.0917, 0.762], ["O", 0.5627, 0.9368, 0.03]]}, "run_times": ["r²SCAN and HSE06 on the channel in our DFT code, 2 runs (3 to 12 atoms): 8 to 30 s each on 16 vCPUs (AMD EPYC, Intel Xeon).", "melt, quench and vibrations of the glass with PET-MAD, 6 runs (99 atoms): 2,067 to 2,148 s each on 4 vCPUs (AMD EPYC).", "r²SCAN relaxation of the glass in our DFT code, 6 runs (99 atoms): 135 to 538 s each on 16 vCPUs (AMD EPYC, Intel Xeon).", "levels of the glass in our DFT code, once with HSE06 and twice with dielectric-dependent PBE0, 6 runs (99 atoms): 218 to 419 s each on 16 vCPUs (AMD EPYC).", "melt and quench of the film with PET-MAD, 16 runs (124 atoms): 1,950 to 2,430 s each on 4 vCPUs (AMD EPYC).", "relaxation of the sheet on the film with PET-MAD and D3, 16 runs (160 atoms): 234 to 647 s each on 4 vCPUs (AMD EPYC, Intel Xeon).", "r²SCAN+rVV10 relaxation of the stack in our DFT code, 16 runs (160 atoms): 65 to 120 s each on 16 vCPUs (AMD EPYC, Intel Xeon)."]}